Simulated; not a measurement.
{"formula": "ScAsS", "space_group": "Pnma", "property": "surface energy and band edges", "of": {"face": "(0 0 1)", "terminations": ["S, with Sc at 0.12 Å beneath it as cut", "As, with As at 0.65 Å beneath it as cut"]}, "method": {"name": "r²SCAN on a slab", "program": "dft"}, "notes": ["The cut breaks 17.2 Sc–As (2.88 to 2.99 Å) bonds per nm², for the two new faces together.", "The slab's two sides differ, so its energy and stress are their means, and any pair of numbers is in the order of the terminations.", "The slab is bare and stoichiometric. A learned potential (PET-OMat) chose its cut."], "caution": "Some of these results are doubtful; see the notes after them.", "structure": {"cell": {"a": 6.618, "b": 3.506, "c": 10.214}, "sites": [["Sc", "4c", 0.2409, 0.25, 0.1898], ["As", "4c", 0.38, 0.25, 0.468], ["S", "4c", 0.4657, 0.25, 0.8218]], "relaxed_in": "r²SCAN", "starting_structure": "a calculated one from the Alexandria database", "slab": {"atoms": 36, "thickness_A": 30.6, "surface_cell": {"a": 3.51, "b": 6.62, "gamma": 90.0}}}, "values": {"mean_surface_energy_J_per_m2": null, "ionisation_energy_eV": null, "electron_affinity_eV": null}, "ground_state": {"method": "r²SCAN", "program": "dft", "energy_above_hull_meV_per_atom": 111, "magnetic_order": "none"}, "notes_on_the_results": {"notes": ["As cut, the slab seems to have an electric field inside, from a polar cut or from charge that passes between its sides, and it wasn't relaxed. Another termination of this face needn't have one. Such a field tilts a slab's levels, and makes its energy depend on its thickness. So its figures are unreliable, and none is given as a value.", "The remaining notes are on the crystal's structure and ground state.", "In r²SCAN, a gap as narrow as this crystal's is often half the real one, or less."], "on_the_method": {"known_error": "None applies, since it gives no value."}}, "run_times": {"this_property": ["The learned potential PET-OMat, first guess at the structure, which DFT may not use (12 atoms): 9 s on 4 vCPUs (AMD EPYC).", "The learned potential PET-OMat, screening and relaxations of candidate slabs, 3 runs (at most 128 atoms): from 66 s (1 face) to 4.0 min (14 faces) on 16 vCPUs, summing to 7.1 min.", "r²SCAN single point, 14 runs: from 10 s (24 atoms, 24 k-points, cell with vacuum) to 5.0 min (60 atoms, 64 k-points, cell with vacuum) on 16 vCPUs, summing to 19 min.", "r²SCAN single point, 6 runs: from 9 s (12 atoms, 160 k-points) to 69 s (24 atoms, 10 k-points, cell with vacuum) on 4 vCPUs, summing to 4.1 min.", "r²SCAN relaxation in a fixed cell, 7 runs (cell with vacuum): from 13 s (24 atoms, 28 k-points, 5 steps) to 95 s (60 atoms, 33 k-points, 6 steps) on 16 vCPUs, summing to 4.4 min.", "r²SCAN single point with band energies, 2 runs (36 atoms, cell with vacuum): 32 s (24 k-points, bands at 23 k-points) and 50 s (40 k-points, bands at 28 k-points) on 16 vCPUs (AMD EPYC).", "r²SCAN single point with band energies (12 atoms, 72 k-points, bands at 1 k-point): 6 s on 4 vCPUs (AMD EPYC).", "HSE06 single point with band energies, 2 runs (12 atoms, 72 k-points): 29 s (bands at 4 k-points) and 38 s (bands at 1 k-point) on 16 vCPUs.", "HSE06 single point, 3 runs (cell with vacuum): from 29 s (24 atoms, 15 k-points) to 1.9 min (36 atoms, 12 k-points) on 16 vCPUs (AMD EPYC), summing to 3.1 min.", "Together these used 9.9 vCPU-hours.", "These runs were for 6 cuts of its faces together."]}}